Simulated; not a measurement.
{"formula": "RbSn2Br5", "space_group": "I4/mcm", "property": "an insulator's optical gap, which is its quasiparticle gap less the exciton's binding", "method": {"name": "G₀W₀ with the Bethe–Salpeter equation, starting from the crystal as relaxed in r²SCAN+rVV10", "program": "dft", "as_run": ["Optical gap by G₀W₀ and the Bethe–Salpeter equation, in the DFT code, from r²SCAN's states on its structure from r²SCAN+rVV10. Spin–orbit coupling, phonons and the ions' screening are left out."], "by_quantity": ["optical gap: G₀W₀ and the Bethe–Salpeter equation, for the lowest exciton, which may be dark or indirect; estimated for the indirect exciton, with the direct one at 3.77 eV"], "in_general": "The lowest singlet exciton's binding energy is taken off G₀W₀'s gap from r²SCAN, which copper can make 1 eV too low. Spin–orbit coupling, phonons and the ions' screening are left out. The result missed 45 measured optical gaps above 3 eV by 0.4 eV on average, against HSE06's 0.8. It was 0.3 eV too high in d⁰ and f⁰ oxides under 5 eV, probably partly because our basis is incomplete, and averaged 0.3 too low above 5 eV. The DFT code calculates the quasiparticle levels and solves the equation. Our own scripts extrapolate both in k-points and basis, subtract the binding from the gap, and use the Wannier–Mott formula for an exciton that is too wide.", "caveats": ["No parameter was fitted to measurement, but r²SCAN is G₀W₀'s usual start here because it came nearest to measured gaps in tests, which may have included this crystal."]}, "notes": ["Optical gap by G₀W₀ and the Bethe–Salpeter equation, in the DFT code, from r²SCAN's states on its structure from r²SCAN+rVV10. Spin–orbit coupling, phonons and the ions' screening are left out."], "structure": {"cell": {"a": 8.355, "c": 14.604}, "sites": [["Rb", "4a", 0, 0, 0.25], ["Sn", "8h", 0.1777, 0.6777, 0], ["Br", "4c", 0, 0, 0], ["Br", "16l", 0.1605, 0.6605, 0.364]], "relaxed_in": "r²SCAN+rVV10", "starting_structure": "a calculated one from the Materials Project"}, "values": {"optical_gap_by_G₀W₀_and_the_Bethe–Salpeter_equation_in_eV": "3.53 (estimated for the indirect exciton, with the direct one at 3.77 eV)", "energy_of_the_lowest_direct_exciton_by_G₀W₀_and_the_Bethe–Salpeter_equation_in_eV": 3.77, "excess_of_the_least_direct_gap_over_the_band_gap_by_G₀W₀_before_the_exciton_in_eV": 0.23, "binding_energy_of_the_exciton_that_the_optical_gap_counts_in_eV": 0.4, "band_gap_by_G₀W₀_before_the_exciton_in_eV": 3.93, "is_found_to_have_a_dark_or_weak_lowest_exciton_with_no_bright_line_within_0.4_eV_(counted_as_no_if_its_brightness_isn't_calculated)": false}, "notes_on_the_results": {"notes": ["Band gap by G₀W₀: 3.93 eV, indirect, from a point near k = (0.3, 0.3, 1) to the zone-boundary point k = (0, 0, 1). The least direct gap is 4.17 eV, at the zone-boundary point k = (0, 0, 1). Here k is in the reciprocal axes of the conventional cell.", "On r²SCAN's bands, all moved by one shift, the equation binds the lowest singlet exciton by 0.41 eV below the least direct gap, with an electronic permittivity of 4.15 in the random-phase approximation, after numerical corrections to the 0.40 and 0.37 eV that meshes of 32 and 125 k-points give. On G₀W₀'s own levels, by a run on a coarse mesh, that becomes 0.40 eV.", "The lowest singlet (2 states alike) is bright.", "Optical gap: 3.53 eV, with a numerical error of about 0.09 eV. That is an estimate of the indirect exciton's energy. Only the direct exciton is calculated, which lies at 3.77 eV, and the indirect one is taken to be bound as strongly. A compact exciton gains less from an indirect gap, so the real edge may lie somewhat higher. Light makes an indirect exciton only with a phonon, so absorption begins weakly.", "Spin–orbit coupling narrows r²SCAN's gap by 0.07 eV, which isn't included."], "on_the_method": {"caveats": ["Optical gap: 3.53 eV, with a numerical error of about 0.09 eV. That is an estimate of the indirect exciton's energy."], "uncertainty_of_the_calculation": {"optical gap": "0.09 eV"}}}, "run_times": {"this_calculation": ["G₀W₀@r²SCAN quasiparticle energies with their ground state, 3 runs (16 atoms): from 15 s (1 k-point, 1,229 bands, 100 eV screening cutoff) to 59 s (2×2×2 k-mesh, 1,229 bands, 100 eV screening cutoff) on 4 vCPUs (AMD EPYC), summing to 1.9 min.", "G₀W₀@r²SCAN quasiparticle energies with their ground state, 2 runs (16 atoms): 19 s (16 k-points, 1,229 bands, 100 eV screening cutoff) and 32 s (1 k-point, 2,591 bands, 165 eV screening cutoff) on 16 vCPUs.", "G₀W₀@r²SCAN quasiparticle energies with their ground state (16 atoms, 1 k-point, 4,990 bands, 260 eV screening cutoff): 2.4 min on 60 vCPUs (Intel Xeon).", "r²SCAN+rVV10 single point with band energies (16 atoms, 16 k-points, bands at 2 k-points): 11 s on 4 vCPUs (AMD EPYC).", "r²SCAN single point, 2 runs (16 atoms): 10 s (16 k-points) and 15 s (75 k-points) on 4 vCPUs (AMD EPYC).", "r²SCAN single point with band energies, 2 runs (16 atoms): 7 s (75 k-points, bands at 53 k-points) and 8 s (16 k-points, bands at 38 k-points) on 16 vCPUs (AMD EPYC).", "r²SCAN single point with band energies, 7 runs (16 atoms): from 11 s (16 k-points, bands at 3 k-points) to 17 s (16 k-points, bands at 15 k-points) on 4 vCPUs (AMD EPYC), summing to 95 s.", "r²SCAN DFPT permittivity and Born charges with their ground state (16 atoms, 75 k-points, 144-point k-mesh for the field's response in a reduced basis): 2.9 min on 16 vCPUs (AMD EPYC).", "BSE@r²SCAN singlet and triplet excitons with their ground state and RPA screening, 4 runs (16 atoms, 20 valence and 7 conduction bands, 409 empty bands in the screening, 50 eV screening cutoff): from 30 s (16 k-points) to 9.1 min (5×5×5 k-mesh) on 16 vCPUs, summing to 12 min.", "BSE@r²SCAN singlet and triplet excitons with their ground state and RPA screening (16 atoms, 16 k-points, 40 valence and 47 conduction bands, 1,336 empty bands in the screening, 110 eV screening cutoff): 90 s on 32 vCPUs (AMD EPYC).", "BSE@G₀W₀@r²SCAN singlet exciton with its quasiparticle energies and ground state (16 atoms, 32 k-points, 20 valence and 7 conduction bands, 1,157 empty bands in the screening, 100 eV screening cutoff): 36 min on 16 vCPUs (Intel Xeon).", "r²SCAN+SOC single point with band energies (16 atoms, 16 k-points, with a search for the band edges over many further k-points): 45 s on 16 vCPUs (AMD EPYC).", "Together these used 17 vCPU-hours."]}}